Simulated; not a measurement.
{"formula": "LaScPt2Ga2", "space_group": "P-3m1", "property": "relaxed structure and formation energy", "method": {"name": "r²SCAN", "program": "dft", "known_error": "On alloys and other crystals with few anions or none in our tests, it missed measured formation enthalpies by 0.05 eV per atom and volumes by 1.5% on average. Its competing phases and elements may have used one too. Put on one zero, their energies agreed within 0.13 meV per atom in nine of ten, but about one magnetic run in fifty ended in another state."}, "notes": ["A learned potential took the relaxation's first steps, and DFT finished it. No distortion of lower symmetry was looked for, except any that an order of spins or orbitals brings, so the crystal may be unstable against one.", "The values with spin–orbit coupling rest on a further run, with no atom moved. All the others leave it out.", "The hull is built from a list of measured and predicted phases of these elements, in the same method. Most of those were relaxed by a learned potential and then loosely by DFT, which in a few left the potential's cell as it was.", "In our tests the cohesive energies of 22 transition metals missed by 0.4 eV per atom on average, and a compound carries its elements' errors in proportion.", "The states at the Fermi level are averaged over about 0.1 eV.", "Our list of phases has no other structure of this formula, so none was compared."], "structure": {"cell": {"a": 4.427, "c": 7.053}, "sites": [["La", "1a", 0, 0, 0], ["Sc", "1b", 0, 0, 0.5], ["Pt", "2d", "1/3", "2/3", 0.2982], ["Ga", "2d", "1/3", "2/3", 0.6969]], "relaxed_in": "r²SCAN", "before_relaxation": {"source": "a calculated one from the Alexandria database", "space_group": "P-3m1", "cell": {"a": 4.461, "c": 7.017}, "sites": [["La", "1a", 0, 0, 0], ["Sc", "1b", 0, 0, 0.5], ["Pt", "2d", "1/3", "2/3", 0.295], ["Ga", "2d", "1/3", "2/3", 0.6997]]}}, "values": {"formation_energy_eV_per_atom": -1.154, "energy_above_hull_meV_per_atom": 0, "cohesive_energy_eV_per_atom": 5.32, "band_gap_eV": 0.0, "states_at_fermi_level_per_eV_per_atom": 0.56, "unenhanced_sommerfeld_coefficient_mJ_per_K2_per_mol_of_atoms": 1.33, "density_g_per_cm3": 9.9, "volume_Å3_per_atom": 19.95, "magnetic_order": "none", "formation_energy_with_spin_orbit_eV_per_atom": -1.146, "band_gap_with_spin_orbit_eV": 0.0, "states_at_fermi_level_with_spin_orbit_per_eV_per_atom": 0.54, "dimensions_of_bonding": 3, "is_polar": false, "nearest_neighbours_Å": {"Pt–Ga": 2.56, "Sc–Ga": 2.91, "La–Pt": 3.31}, "neighbours": {"La": "6 Pt at 3.31 Å, 6 Ga at 3.33 Å and 2 Sc at 3.53 Å", "Sc": "6 Ga at 2.91 Å, 6 Pt at 2.93 Å and 2 La at 3.53 Å", "Pt": "4 Ga (3 at 2.56 and 1 at 2.81 Å), 3 Sc at 2.93 Å and 3 La at 3.31 Å", "Ga": "4 Pt (3 at 2.56 and 1 at 2.81 Å), 3 Sc at 2.91 Å and 3 La at 3.33 Å"}, "shortest_distances_of_other_pairs_Å": {"Ga–Ga": 3.77, "Pt–Pt": 3.83}, "lowest_mixture_of_other_formulas": [{"formula": "LaPtGa", "space_group": "Pnma", "share_of_atoms": 0.5, "formation_energy_eV_per_atom": -1.123, "structure_is_from": "the Materials Project"}, {"formula": "ScPtGa", "space_group": "Pnma", "share_of_atoms": 0.5, "formation_energy_eV_per_atom": -1.152, "structure_is_from": "the Materials Project"}], "energy_above_that_mixture_meV_per_atom": -16}, "notes_on_the_results": {"notes": ["The formation energy is relative to double hcp La, hcp Sc (ferromagnetic in r²SCAN, unlike the real metal; the moments lower it by about 40 meV per atom), fcc Pt and α-Ga.", "The relaxed crystal is itself among the listed phases, one from Alexandria.", "No lower state came from starting with parallel spins."]}, "run_times": {"relaxation_and_ground_state": ["The learned potential PET-MAD, first guess at the structure, which DFT may not use (6 atoms): 9 s on 4 vCPUs (AMD EPYC).", "r²SCAN single point, 5 runs (6 atoms): from 7 s (320 k-points, light settings) to 14 s (847 k-points) on 4 vCPUs (AMD EPYC), summing to 54 s.", "r²SCAN relaxation (6 atoms, 450 k-points, 4 steps): 19 s on 4 vCPUs (AMD EPYC).", "r²SCAN single point with band energies (6 atoms, 450 k-points, bands at 254 k-points): 26 s on 4 vCPUs (AMD EPYC).", "r²SCAN single point with density of states (6 atoms, 196 k-points, 1,568-point k-mesh for the density of states): 13 s on 4 vCPUs (AMD EPYC).", "r²SCAN+SOC single point with density of states (6 atoms, 196 k-points, 1,568-point k-mesh for the density of states): 15 s on 16 vCPUs (AMD EPYC).", "Together these used 12 vCPU-minutes."]}}